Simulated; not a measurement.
{"formula": "C20H25NO5", "space_group": "P1", "property": "effective masses", "method": {"name": "r²SCAN+rVV10 without spin–orbit coupling or phonons, as the bare bands' conductivity masses, averaged over each edge's carriers at 300 K", "program": "The DFT code and BoltzTraP2 26.3.1"}, "notes": ["A carrier's mass is the harmonic mean over directions.", "The distance to the next band is the least at one k-point, among the states within 0.1 eV of the edge.", "A density-of-states mass gives the effective density of states at 300 K, and can lie under the conductivity mass where a band isn't parabolic.", "Values are capped at 50 mₑ. A heavier mass is only rough, and the interpolation's noise can make it far too light.", "Coordinates of k are in the reciprocal axes of the conventional cell.", "The remaining notes are on the crystal's structure and ground state.", "In a crystal of molecules, the gap in r²SCAN+rVV10 was typically 35 to 45% narrower than by G₀W₀ in our tests."], "structure": {"cell": {"a": 7.358, "b": 7.659, "c": 8.344, "alpha": 83.65, "beta": 70.01, "gamma": 71.46}, "sites": [["C", "1a", 0, 0, 0], ["C", "1a", 0.0025, 0.6872, 0.995], ["C", "1a", 0.0537, 0.5005, 0.0792], ["C", "1a", 0.205, 0.2848, 0.618], ["C", "1a", 0.2776, 0.4297, 0.0672], ["C", "1a", 0.2883, 0.7509, 0.0297], ["C", "1a", 0.3255, 0.2412, 0.1579], ["C", "1a", 0.3384, 0.5751, 0.1305], ["C", "1a", 0.3865, 0.2527, 0.3184], ["C", "1a", 0.4262, 0.4369, 0.3238], ["C", "1a", 0.4186, 0.7189, 0.8367], ["C", "1a", 0.4271, 0.3895, 0.8921], ["C", "1a", 0.4966, 0.5203, 0.7802], ["C", "1a", 0.5326, 0.2047, 0.8796], ["C", "1a", 0.5505, 0.9344, 0.3525], ["C", "1a", 0.5491, 0.4917, 0.1496], ["C", "1a", 0.6608, 0.4514, 0.6344], ["C", "1a", 0.6916, 0.1336, 0.7313], ["C", "1a", 0.75, 0.2618, 0.6075], ["C", "1a", 0.9439, 0.8791, 0.5696], ["H", "1a", 0.0182, 0.4003, 0.0204], ["H", "1a", 0.0731, 0.9278, 0.5561], ["H", "1a", 0.0539, 0.092, 0.0508], ["H", "1a", 0.0539, 1.0095, 0.8597], ["H", "1a", 0.0723, 0.6736, 0.855], ["H", "1a", 0.0755, 0.249, 0.7088], ["H", "1a", 0.1799, 0.4324, 0.6283], ["H", "1a", 0.1929, 0.1913, 0.2031], ["H", "1a", 0.3435, 0.2081, 0.6466], ["H", "1a", 0.3261, 0.8575, 0.0774], ["H", "1a", 0.3283, 0.8066, 0.7609], ["H", "1a", 0.4754, 0.9117, 0.4876], ["H", "1a", 0.4699, 0.4442, 0.4344], ["H", "1a", 0.4679, 0.904, 0.2777], ["H", "1a", 0.5488, 0.77, 0.8108], ["H", "1a", 0.6135, 0.5982, 0.16], ["H", "1a", 0.6616, 0.384, 0.0618], ["H", "1a", 0.7063, 0.8438, 0.313], ["H", "1a", 0.7263, 0.5449, 0.5423], ["H", "1a", 0.8763, 0.2143, 0.4926], ["H", "1a", 0.8348, 0.0472, 0.0435], ["H", "1a", 0.8393, 0.7444, 0.0189], ["H", "1a", 0.8974, 0.9187, 0.4562], ["H", "1a", 0.9628, 0.51, 0.2148], ["H", "1a", 0.9868, 0.7302, 0.5818], ["O", "1a", 0.2138, 0.2386, 0.4543], ["O", "1a", 0.2477, 0.587, 0.3165], ["O", "1a", 0.4793, 0.1101, 0.0289], ["O", "1a", 0.5643, 0.1175, 0.3242], ["O", "1a", 0.7805, 0.9489, 0.7216], ["N", "1a", 0.0684, 0.8148, 0.0627]], "relaxed_in": "r²SCAN+rVV10", "starting_structure": "a measured one from the Crystallography Open Database"}, "values": {"electron_mass_mₑ": 6.1, "electron_masses_by_direction_mₑ": {"at 3° from c": 2.5, "at 6° from b": 18, "at 4° from the normal to the bc plane": 34}, "electron_density_of_states_mass_mₑ": 8.1, "effective_density_of_conduction_states_at_300_K_per_cm3": 5.7e+20, "conduction_bottom_at": "near k = (0.21, −0.08, 0.52)", "distance_to_the_next_conduction_band_eV": 0.2, "hole_mass_mₑ": 13, "hole_masses_by_direction_mₑ": {"at 5° from c": 5.9, "at 15° from a": 24, "at 4° from the normal to the ac plane": "over 50"}, "hole_density_of_states_mass_mₑ": 9.9, "effective_density_of_valence_states_at_300_K_per_cm3": 7.8e+20, "valence_top_at": "zone-boundary point k = (0.5, 0.5, 0.5)", "distance_to_the_next_valence_band_eV": 0.02}, "ground_state": {"method": "r²SCAN+rVV10", "program": "dft", "energy_above_hull_meV_per_atom": 233, "magnetic_order": "none"}, "notes_on_the_results": {"notes": ["Holes, whose edge lies at the zone-boundary point k = (0.5, 0.5, 0.5): 5.88 mₑ at 5° from c, 24.1 at 15° from a and 84 at 4° from the normal to the ac plane, with a harmonic mean of 13.4. Their density-of-states mass, with all bands and valleys, is 9.91 mₑ. At the edge's own wavevector, the next band lies 0.17 eV lower. Among the states within 0.1 eV of the edge, that vertical distance falls to about 0.02 eV."], "on_the_method": {"known_error": "We have no test on crystals of molecules or on bands as narrow as its electrons' and holes', whose masses depend strongly on the functional, and whose real carriers often hop as small polarons."}}, "run_times": {"this_property": ["r²SCAN+rVV10 single point with band energies, 5 runs (51 atoms, 3×3×3 k-mesh): from 12 s (bands at 1 k-point) to 78 s (bands at 320 k-points) on 16 vCPUs (AMD EPYC), summing to 3.5 min.", "BoltzTraP2, band interpolation and Boltzmann transport (51 atoms, 5 bands, 335 irreducible k-points): 5 s on 4 vCPUs (AMD EPYC).", "Together these used 56 vCPU-minutes."]}}